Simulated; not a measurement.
{"material": "amorphous Hf₅₁Al₃₄Si₁₅ oxide", "nominal_atomic_percent": {"Al": 12.01, "Hf": 18.02, "O": 64.66, "Si": 5.3}, "how_its_cells_were_made": "The learned potential PET-MAD-S 1.6 cooled 6 melts of about 100 atoms (starting temperature 3900 to 4400 K) at 86 to 96 K/ps, with its pressure corrected to DFT's, to 45% of their starting temperature, and then to 300 K in a few ps. VASP, in r²SCAN+rVV10 without spin, then relaxed each glass's atoms and volume at 0 K. Springs kept the hot anions from pairing. So fast a quench leaves more disorder than a real glass has, and the composition may really crystallise or unmix.", "cell": "Number 4 of 6. One cell's values scatter about the glass's.", "atoms_in_the_cell": {"Al": 12, "Hf": 18, "O": 64, "Si": 5}, "structure": {"method": "A learned potential's quench, last relaxed in r²SCAN+rVV10 by our DFT code.", "cubic_cell_side_angstrom": 10.571, "positions_angstrom": {"Al": [[6.98, 2.58, 2.92], [5.72, 0.92, 0.27], [7.88, 9.13, 7.88], [10.54, 10.25, 9.4], [9.99, 1.73, 4.43], [6.48, 8.74, 10.47], [6.41, 3.55, 6.98], [5.77, 0.83, 8.15], [3.24, 10.25, 9.29], [5.83, 8.37, 4.45], [9.07, 4.28, 6.83], [1.17, 3.61, 5.98]], "Hf": [[2.44, 1.6, 3.48], [1.91, 5.19, 3.52], [2.94, 3.98, 0.33], [10.14, 2.89, 1.29], [8.95, 7.83, 4.73], [0.21, 10.21, 1.87], [9.02, 4.62, 3.88], [2.26, 0.45, 6.5], [5.68, 4.96, 4.31], [4.34, 6.61, 1.68], [5.37, 1.01, 4.93], [6.54, 6.34, 7.14], [0.48, 6.36, 7.04], [0.95, 2.43, 8.95], [6.64, 3.79, 10.41], [3.97, 9.67, 1.96], [8.86, 6.94, 9.57], [1.72, 7.29, 0.03]], "O": [[4.88, 4.73, 0.6], [7.95, 5.64, 0.4], [1.47, 5.33, 5.63], [2.69, 2.95, 1.94], [2.02, 3.37, 4.42], [7.94, 8.17, 6.43], [8.94, 0.93, 5.6], [5.57, 9.72, 5.47], [4.62, 8.23, 3.21], [0.23, 6.69, 9.27], [7.09, 7.83, 8.87], [7.49, 0.24, 7.58], [3.47, 1.4, 5.33], [9.51, 5.97, 5.38], [0.11, 8.1, 5.9], [5.25, 4.8, 6.28], [10.46, 9.06, 3.67], [5.7, 2.94, 4.16], [8.8, 10.46, 1.92], [2.97, 8.48, 9.3], [8.22, 2.81, 7.49], [0.96, 1.0, 5.01], [9.34, 9.01, 8.87], [1.61, 0.12, 8.67], [0.76, 3.78, 10.49], [6.23, 10.04, 1.46], [2.3, 9.35, 5.33], [2.1, 10.32, 2.48], [8.5, 3.11, 0.3], [9.94, 1.01, 8.17], [5.07, 7.94, 0.41], [7.93, 8.01, 0.78], [1.71, 2.36, 7.08], [6.24, 10.23, 9.57], [3.95, 5.43, 3.44], [10.03, 3.37, 5.33], [7.24, 4.41, 2.96], [6.23, 6.5, 2.37], [0.05, 4.49, 2.65], [8.69, 5.9, 7.85], [5.87, 2.11, 9.45], [2.81, 2.6, 9.5], [8.8, 2.59, 3.23], [0.12, 1.08, 0.1], [0.52, 9.05, 0.21], [7.58, 4.46, 5.79], [0.16, 4.27, 7.59], [6.22, 2.27, 1.33], [2.25, 5.7, 1.38], [7.42, 8.86, 3.61], [5.8, 1.94, 6.73], [2.25, 7.12, 7.28], [3.99, 0.24, 0.21], [6.52, 4.61, 8.48], [2.79, 8.09, 1.45], [6.36, 6.81, 5.08], [6.96, 0.84, 3.54], [4.09, 0.19, 7.85], [4.31, 0.71, 3.12], [4.87, 7.17, 7.76], [0.33, 1.55, 2.73], [1.58, 7.15, 3.82], [3.03, 6.04, 9.54], [8.77, 6.59, 2.94]], "Si": [[1.17, 8.47, 4.64], [3.41, 7.15, 8.38], [7.41, 10.17, 2.62], [8.7, 1.28, 7.14], [7.68, 6.64, 1.71]]}}, "density": {"method": "The volume that VASP's r²SCAN+rVV10 gave after the learned potential's quench.", "known_error": "It was 4% from the measured density (root mean square) in 45 oxide glasses and dense films.", "g_per_cm3": 6.61}, "thermal_conductivity": {"method": "Calculated by the harmonic theory of Allen and Feldman, in r²SCAN+rVV10 without spin, by our plane-wave PAW DFT code. That relaxed the cell's atoms again at its volume, to 0.003 eV/Å, and found its force constants by perturbation theory, at 500 eV and Γ. They were interpolated to 4×4×4 wavevectors, with the long-ranged forces of the Born charges. A mode's diffusivity sums its couplings to the others by the heat flux, and we gave that sum's delta function a Gaussian's standard deviation of 1.3 meV, which is four spacings of the lower half of the modes. The modes have Bose–Einstein statistics, and the structure is frozen at every temperature. Anharmonicity, the long free paths of sound waves, any electrons' heat and a film's interfaces are left out.", "known_error": "It usually reads low, and it failed its check on films. For about 55 bulk oxide glasses at room temperature, it gave a median 0.8 of the measured value, and 0.65 to 1.1 for eight in ten. About a quarter of those were measured as diffusivities, which we multiplied by our own heat capacities. For 19 oxide and nitride films the median was 0.8 too, but that range was 0.5 to 1.6, and it predicted the changes between one laboratory's films no better than assuming none. In–Zn and In–Ga–Zn oxides read 0.45 to 0.75, and no oxide of Hf or Zr could be checked. Other temperatures are nearly unchecked, and the cold values can be much lower still, as Si₃N₄'s was at 100 K.", "at_300_k_w_per_m_k": 0.807, "along_x_y_and_z_at_300_k_w_per_m_k": [0.747, 0.846, 0.826], "by_temperature_w_per_m_k": {"100 K": 0.362, "150 K": 0.521, "200 K": 0.645, "250 K": 0.738, "300 K": 0.807, "400 K": 0.895, "500 K": 0.947, "600 K": 0.978}}, "dielectric_response": {"method": "Perturbation theory in r²SCAN+rVV10 by our DFT code, on a shifted 2×2×2 mesh, with the ions' part from the harmonic modes at Γ. One soft mode can dominate that part in a cell.", "known_error": "These weren't themselves checked against measurements. In 356 oxide cells both constants were a median 2% above those of a method in VASP, whose static constant erred by about 25% against measured oxides. That one was 1.6 to 1.8 times too high for five of nine films with much La or Zr, and only 0.4 to 0.6 of the four highest measured constants, those of Nb₂O₅, SrTa₂O₆, LaLuO₃ and a bismuth borate.", "electronic_dielectric_constant": 3.57, "static_dielectric_constant": 12.8, "mean_born_charges_e": {"Al": 2.93, "Hf": 4.78, "O": -2.17, "Si": 3.51}}, "run_times": ["r²SCAN+rVV10 relaxation, perturbation theory with a field and Allen–Feldman sums in our DFT code (99 atoms): 588 s on 16 vCPUs (AMD EPYC)."]}